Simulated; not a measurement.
{"formula": "K3Zn2Cl2F5", "space_group": "I4/mmm", "property": "orbital make-up of the electronic states", "method": {"name": "r²SCAN, with Löwdin's projections of the states", "program": "our DFT code", "known_error": "In our tests on 61 crystals, our DFT code and VASP agreed within 0.05 eV on a centre and 1 point on a share nine times in ten, but another choice of orbitals often changes a share by 10 to 60% of itself, and typically moves a centre by 0.1 eV, or by 0.3 for an early metal's d and 0.7 for a metal's p."}, "notes": ["Our DFT code projects the states on free atoms' orbitals, made orthogonal by Löwdin's method, and our own script averages over energy, so counts and shares are approximate.", "A shell's centre is the mean energy of the middle 80% of its filled states, over all its element's atoms, and its marks are the means around their 10% and 90% points. Its count includes its share of the bonds, so a formally empty shell has one too.", "What a shell has below the lowest energy that is counted, as in the 2s bands of N, O and F, is left out, so its count can be short.", "In our tests against measurement (in arXiv:1505.05245 and arXiv:2007.11150), r²SCAN put the d states of Zn and Cd 1.6 to 3.2 eV too high.", "Energies are from the valence-band top, and states are counted down to −12 eV, or −17 for K 3p and Zn 3d. A shell may have gaps between its marks, so its centre is a mean and needn't be a level. Weight in a distant band can pull a mark far out, and the centre too.", "The shares of the highest filled and the lowest empty state are means over any states that are degenerate with them. Those within 0.3 eV can differ, since a flatter band nearby can outweigh that state.", "The remaining notes are on the crystal's structure and ground state.", "The gap of a halide in r²SCAN is typically 25 to 35% too narrow, by our tests."], "caution": "Some of these results are doubtful; see the notes after them.", "values": {"filled_shells": {"K 3p": {"electrons_per_atom": 6.0, "centre_eV": -10.6, "lower_mark_eV": -10.7, "upper_mark_eV": -10.5}, "Zn 3d": {"electrons_per_atom": 10.0, "centre_eV": -3.66, "lower_mark_eV": -4.8, "upper_mark_eV": -1.6}, "Cl 3p": {"electrons_per_atom": 5.7, "centre_eV": -0.85, "lower_mark_eV": -2.7, "upper_mark_eV": -0.3}, "F 2p": {"electrons_per_atom": 5.8, "centre_eV": -2.47, "lower_mark_eV": -4.8, "upper_mark_eV": -1.3}}, "shares_within_0.3_eV_of_the_valence_band_top_percent": {"Cl 3p": 52, "F 2p": 27, "Zn 3d": 20, "the rest": 1}, "shares_within_0.3_eV_of_the_conduction_band_bottom_percent": {"Cl 3p": 6, "F 2p": 1, "the rest": 92}, "shares_of_the_highest_filled_state_percent": {"Cl 3p": 40, "F 2p": 34, "Zn 3d": 26, "the rest": 1}, "shares_of_the_lowest_empty_state_percent": {"Cl 3p": 6, "the rest": 94}}, "structure": {"cell": {"a": 4.189, "c": 22.896}, "sites": [["K", "2a", 0, 0, 0], ["K", "4e", 0, 0, 0.1661], ["Zn", "4e", 0, 0, 0.4131], ["Cl", "4e", 0, 0, 0.3092], ["F", "2b", 0, 0, 0.5], ["F", "8g", 0, 0.5, 0.0841]], "relaxed_in": "r²SCAN", "starting_structure": "a calculated one, made by putting other elements into a structure from the Materials Project or the Crystallography Open Database and relaxing it with the learned potential PET-OMat"}, "ground_state": {"method": "r²SCAN", "program": "our DFT code", "energy_above_hull_meV_per_atom": 15, "magnetic_order": "none"}, "notes_on_the_results": {"notes": ["The highest energy at which K 3p holds most of the states is −10.37 eV, and the next band begins 4.70 eV above that.", "The rest of the states lies in shells that aren't named, such as most elements' outer s, or in no orbital, as between the atoms. At the conduction-band bottom it is so large that the named shells are a poor description. Most metals' empty p shells aren't projected on, so their neighbours' counts and shares take in part of that weight."]}, "run_times": {"this_property": ["Our DFT code, r²SCAN single point with density of states (12 atoms, 6×6×6 k-mesh, 14×14×14 k-mesh for the density of states): 9 s on 16 vCPUs (AMD EPYC)."]}}